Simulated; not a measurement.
{"formula": "CsNa2PSe4", "space_group": "I-42m", "property": "effective masses", "method": {"name": "r²SCAN+rVV10 without spin–orbit coupling or phonons, as the bare bands' conductivity masses, averaged over each edge's carriers at 300 K", "program": "The DFT code and BoltzTraP2 26.3.1", "known_error": "In our tests against HSE06 with spin–orbit coupling, r²SCAN's mean masses were 8% off for the electrons of 12 semiconductors and 13% off for the holes of nine, which were mostly too light."}, "notes": ["A carrier's mass is the harmonic mean over directions.", "The distance to the next band is the least at one k-point, among the states within 0.1 eV of the edge.", "Coordinates of k are in the reciprocal axes of the conventional cell.", "The remaining notes are on the crystal's structure and ground state.", "The gap in r²SCAN+rVV10 is typically 20 to 30% too narrow, by our tests."], "values": {"electron_mass_mₑ": 0.74, "electron_masses_by_direction_mₑ": {"in the ab plane": 0.87, "along c": 0.57}, "electron_density_of_states_mass_mₑ": 0.73, "effective_density_of_conduction_states_at_300_K_per_cm3": 1.6e+19, "conduction_bottom_at": "zone-boundary point k = (0, 0, 1)", "distance_to_the_next_conduction_band_eV": 1.93, "hole_mass_mₑ": 2.1, "hole_masses_by_direction_mₑ": {"in the ab plane": 2.2, "along c": 2.0}, "hole_density_of_states_mass_mₑ": 2.6, "effective_density_of_valence_states_at_300_K_per_cm3": 1.1e+20, "valence_top_at": "zone-boundary point k = (0, 0, 1)", "distance_to_the_next_valence_band_eV": 0.02}, "structure": {"cell": {"a": 7.422, "c": 8.812}, "sites": [["Cs", "2a", 0, 0, 0], ["Na", "4d", 0, 0.5, 0.25], ["P", "2b", 0, 0, 0.5], ["Se", "8i", 0.1752, 0.1752, 0.3606]], "relaxed_in": "r²SCAN+rVV10", "starting_structure": "a calculated one from the Alexandria database"}, "ground_state": {"method": "r²SCAN+rVV10", "program": "dft", "energy_above_hull_meV_per_atom": 27, "magnetic_order": "none"}, "run_times": {"this_property": ["r²SCAN+rVV10 single point with band energies, 2 runs (8 atoms, 45 k-points): 9 s (bands at 5 k-points) and 16 s (bands at 30 k-points) on 4 vCPUs (Intel Xeon).", "r²SCAN+rVV10 single point with band energies, 4 runs (8 atoms, 45 k-points): from 17 s (bands at 154 k-points) to 50 s (bands at 320 k-points) on 16 vCPUs, summing to 1.9 min.", "BoltzTraP2, band interpolation and Boltzmann transport (8 atoms, 4 bands, 349 irreducible k-points): 11 s on 4 vCPUs (Intel Xeon).", "Together these used 33 vCPU-minutes."]}}